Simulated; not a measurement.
{"step": "Al(CH3)2Cl2* → Al(CH3)2Cl* + Cl*", "face": "Al₃Ti(110)", "about": "Part of a network of reactions for the thermal atomic layer deposition of Al3Ti on itself. The slab was cut from the crystal at rev-vdW-DF2's lattice (a = 3.833, c = 8.610 Å), and is 8.1 Å thick, with its lowest 57% of atoms held and Al outermost. In rev-vdW-DF2 it had the lowest surface energy of 23 endings of 9 low-index faces that aren't polar, each in its smallest cell, at chemical potentials midway between those of the film's equilibria with its two neighbouring solids. In rev-vdW-DF2's tests of this slab with Cl, CO and an adatom, a finer k-mesh than the energies' moved an energy of adsorption by up to 0.03 eV (1.9%), a wider cell (where the site was the same) by 0.007 eV (0.5%), and more held layers by 0.07 eV (4.5%), where the percentages are of those energies' mean size.", "method": "Plane-wave PAW DFT in our DFT code. rev-vdW-DF2 made the structures and vibrations, from starts that learned potentials proposed, and r²SCAN+rVV10, optB88-vdW and RPBE are single points on those structures. optB88-vdW is close kin to rev-vdW-DF2, so their agreement shows little, and RPBE has no dispersion, so it binds large fragments too weakly. A star marks what is adsorbed. Each fragment is alone in its cell on a clean face, where a film that grows is crowded and rough. Energies are electronic, with no zero-point energy unless they say so. The slab is Al66Ti18, with its lowest 48 atoms held, in a cell of 1.40 nm² by 27.5 Å, with a dipole correction. Its k-mesh is 2×2 shifted for structures and 3×3 shifted for energies, which are extrapolated from a Gaussian smearing of 0.2 eV. Each energy had a search for lower electronic states. rev-vdW-DF2's also tested for a magnet, and the other methods have spin only where it found one. Wavenumbers are with the slab held still, so by the reduced mass the stretch of a bond to one of its atoms is too low, by up to about half where that atom is much the lighter. Reactants and products are each at their lowest found, and apart, from runs that aren't among those timed here. For a metal complex that any cycle doses, a whole silane, H2, O2, O3 and N2O, that is only among the forms in which it lands from the gas. Atoms count as bonded within 1.22 times the sum of their covalent radii plus 0.1 Å, and hollows of different stacking aren't told apart.", "search": "The learned potential PET-MAD began 18 scans and 40 guesses with the bonds half made, and refined the lowest, which it also tried at 24 other places. Another learned potential climbed from 32 copies of the lowest tops. DFT tried 3 of the lowest paths, and a lower one may exist. Moves between sites and conformers are taken to be faster than the step. One calculator jumped between all these structures, which is the likely cause of any warning on its trajectory's energy.", "known_errors": ["Against 15 barriers of small molecules on Ru, Rh, Ir and NiAl, derived from measurements (three are those of functionals that match molecular beams, one of them RPBE), the mean absolute error was 0.41 eV (46% of the mean size) in rev-vdW-DF2, 0.50 (55%) in r²SCAN+rVV10, 0.35 (39%) in optB88-vdW and 0.16 (18%) in RPBE. On average rev-vdW-DF2 put the 7 from the gas 0.56 eV (77%) too low, the 5 splittings on the surface 0.29 eV (31%) too low and the 3 recombinations 0.28 eV (22%) too high. In rev-vdW-DF2, 29 differences between them of over 0.2 eV (0.87 on average) were 58% off, and 86% had the right sign. So rev-vdW-DF2 missed our pass mark (0.2 eV and 25%, with differences under 50% off and 85% right in sign). RPBE met it. Trends between faces are barely tested. No measured case had a halogen, a precursor or a large ligand, or was on Mo or a silicide.", "In all 26 whole reactions that were checked against tabulated enthalpies (of metal halides, carbonyls and RuO₄), all four methods put the way from the gaseous precursor to the film too far uphill, by a mean 1.6 to 1.9 eV a molecule (47% to 57% of the mean size). Their spread doesn't show this error, and how it's shared among the steps is unknown.", "A random 162 steps were searched again on PET-MAD alone, about three times as hard and from another seed. In rev-vdW-DF2 its top was over 0.1 eV lower (about 14% of a typical barrier) in 24, and that much higher in 11. Only 10 of the lower ones were converged saddles that lead to the products, and those were at most 0.5 eV lower.", "As a test of the program alone, VASP made r²SCAN+rVV10 single points on the same structures for 1099 steps of smaller fragments without spin. Its barriers differed from our DFT code's by a mean 0.004 eV (0.6% of their mean size), and by at most 0.03."], "outcome": "The top is a saddle that was converged on DFT's forces, with a negative curvature along its mode. DFT relaxations from its two sides gave the structures before and after it. Those could stop at 0.05 eV/Å, so either may be a shelf and no true minimum. The saddle's mode hardly changes the reacting Al–Cl distance, so it's mainly another motion, such as a turn, a slide or an approach to the slab.", "top_above_the_reactants_eV": {"rev-vdW-DF2": 0.47, "r²SCAN+rVV10": 0.51, "optB88-vdW": 0.49, "RPBE": 0.61, "range": "0.14 eV, 27% of their mean size (0.04 eV without RPBE)"}, "reaction_energy_eV": {"rev-vdW-DF2": 0.13, "r²SCAN+rVV10": 0.12, "optB88-vdW": 0.26, "RPBE": 0.37, "range": "0.25 eV, 114% of their mean size (0.14 eV without RPBE)", "signs": "agree"}, "rates": {"about": "By transition-state theory, at kT/h over the highest in free energy of the top and the two sides, with no tunnelling, diffusion or count of equivalent paths. Where two fragments meet, a constant is per site, and is to be multiplied by both coverages. The adsorbate's atoms vibrate harmonically on a rigid slab, with imaginary modes and those under 50 cm⁻¹ raised to that, which understates the entropy of what is loosely bound.", "°C": [200, 300, 400], "forward": {"rev-vdW-DF2_zero_point_change_to_the_top_eV": -0.01, "rev-vdW-DF2_prefactor_over_the_top_at_300_°C_per_s": "2.9e+12", "log10_rate_constant_per_s": {"rev-vdW-DF2": [7.6, 8.5, 9.1], "r²SCAN+rVV10": [7.1, 8.1, 8.7], "optB88-vdW": [7.3, 8.3, 8.9], "RPBE": [6.1, 7.2, 8.0], "range": [1.5, 1.3, 1.1], "range_without_RPBE": [0.5, 0.4, 0.4]}}, "backward": {"rev-vdW-DF2_zero_point_change_to_the_top_eV": 0.02, "rev-vdW-DF2_prefactor_over_the_top_at_300_°C_per_s": "3.5e+12", "log10_rate_constant_per_s": {"rev-vdW-DF2": [8.7, 9.4, 9.9], "r²SCAN+rVV10": [8.2, 8.9, 9.5], "optB88-vdW": [9.8, 10.3, 10.6], "RPBE": [9.8, 10.3, 10.6], "range": [1.6, 1.4, 1.1], "range_without_RPBE": [1.6, 1.4, 1.1]}}}, "in_rev-vdW-DF2": {"apart": {"Al(CH3)2Cl2*": "Cl to 1 Al (×2)", "Al(CH3)2Cl*": "Al to 4 Al and 1 Ti; Cl to 2 Al", "Cl*": "Cl to 2 Al"}, "along_the_path": {"before": {"eV_against_the_top_on_the_structures_mesh": -0.25, "parting_Al1–Cl11_Å": 2.36, "bonded": "Cl to 1 Al (×2)"}, "top": {"eV_against_the_top_on_the_structures_mesh": 0.0, "parting_Al1–Cl11_Å": 2.52, "bonded": "Cl to 1 Al (×2)"}, "after": {"eV_against_the_top_on_the_structures_mesh": -0.38, "parting_Al1–Cl11_Å": 3.35, "bonded": "Al to 4 Al and 1 Ti; C to 1 Al; Cl to 1 Al (×2)"}}, "at_the_top": {"bonds_to_the_slab_Å": {"Cl10–Al(s)": [2.31], "Cl11–Al(s)": [2.3]}, "own_bonds_Å": {"Al1–C2": 1.96, "Al1–C6": 1.96, "Al1–Cl10": 2.5, "Al1–Cl11": 2.52}, "bader_charge_e": -1.02, "bader_charges_e": {"Al1": 2.17, "C2": -0.72, "C6": -0.71, "Cl10": -0.88, "Cl11": -0.88}, "work_function_eV": {"clean": 4.3, "with_it": 4.5}, "largest_move_of_a_slab_atom_Å": 0.14, "wavenumbers_cm-1": "69i 16 22 39 46 89 106 127 131 146 171 181 202 241 247 529 581 670 683 698 710 1176 1180 1389 1392 1397 1400 2918 2926 2984 2992 3019 3024", "structure_Å": "Al1 0.00 0.00 2.89; C2 1.58 -1.03 3.44; H3 1.38 -2.10 3.58; H4 2.42 -0.91 2.74; H5 1.92 -0.62 4.41; C6 -1.44 1.00 3.76; H7 -1.99 0.34 4.46; H8 -1.06 1.87 4.32; H9 -2.18 1.37 3.04; Cl10 -1.49 -1.95 2.44; Cl11 1.37 2.06 2.44; Al(s) -1.39 -2.11 0.13; Al(s) 1.32 2.16 0.14"}}, "run_times": ["a search for a fragment's poses with the learned potential PET-MAD (95 atoms): 840 s on 16 vCPUs (Intel Xeon).", "a search for a step's saddles with the learned potential PET-MAD (95 atoms): 1,449 s on 16 vCPUs (Intel Xeon).", "rev-vdW-DF2 search for a saddle and its ends in our DFT code, with the learned potential PET-MAD choosing the steps, 2 runs (95 atoms): 538 to 620 s each on 16 vCPUs (AMD EPYC, Intel Xeon).", "rev-vdW-DF2 relaxation of a slab in our DFT code (84 atoms): 22 s on 16 vCPUs (AMD EPYC).", "rev-vdW-DF2 single point on a slab in our DFT code, with a search for lower electronic states, 3 runs (84 to 95 atoms): 15 to 460 s each on 16 vCPUs (AMD EPYC, Intel Xeon).", "r²SCAN+rVV10 single point on a slab in our DFT code, with a search for lower electronic states, 2 runs (84 to 95 atoms): 85 to 201 s each on 16 vCPUs (AMD EPYC, Intel Xeon).", "optB88-vdW single point on a slab in our DFT code, with a search for lower electronic states, 2 runs (84 to 95 atoms): 29 to 55 s each on 16 vCPUs (AMD EPYC).", "RPBE single point on a slab in our DFT code, with a search for lower electronic states, 2 runs (84 to 95 atoms): 21 to 34 s each on 16 vCPUs (AMD EPYC).", "searches for saddles and their ends with a learned potential, and not DFT (95 atoms): 41 s on one shared H100.", "rev-vdW-DF2 force constants of an adsorbate by finite differences in our DFT code, 2 runs (95 atoms): 473 to 528 s each on 16 vCPUs (AMD EPYC)."]}